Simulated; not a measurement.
{"material": "amorphous Ge₀.₉Ta₀.₁O₂.₀₅ on GaN", "family": "amorphous insulators on GaN and silicon carbide", "design": {"channel": "GaN", "host": "Ge", "guest": "Ta", "share": 0.1, "nitrogen": 0}, "what": "one cell of amorphous Ge₀.₉Ta₀.₁O₂.₀₅", "formula": "Ta4Ge33O76", "method": "Quenched from the melt with the learned potential PET-MAD, which also gave the vibrations, and relaxed with its cell in r²SCAN (our DFT code). The gap with vibrations is from one snapshot, so its difference from the gap at rest is noisy. A gap is at Γ. It passes over one filled level for every 20 anions, and up to as many empty ones that are spread over fewer than ten atoms. The optical permittivity is from r²SCAN in VASP.", "check_against_measurements": {"summary": "Barriers for holes were compared with 18 photoemission values from three groups, mostly of simple oxides on GaN. A change of insulator within one group's values was 0.63 eV off, against 1.03 eV for predicting no change, but among the metal oxides alone it was hardly better than predicting no change. Barriers for electrons failed the same check (1.6 eV off, no better than no change), and oxynitrides, the interface's own dipole and the other properties are unchecked.", "properties": {"barrier for holes": {"bar": "missed, with an error in a change of 0.63 eV, where 0.5 was allowed and predicting no change gives 1.03", "least_change_taken_as_resolved": "0.65 eV"}}, "failed": {"barrier for electrons": "an error in a change of 1.63 eV, against a bar of 0.50 and 1.60 for predicting no change"}}, "known_limit": "Against 12 measured cases on GaN and SiC, ten of this method's conduction edges were within about 0.8 eV, as often high as low. MgO's was about 3 eV too low, and that of an oxide of Al and Ti 1.5 eV too high. So a change in the barrier for electrons between insulators was no better than predicting none.", "caveats": ["By our own rule, a cell is partly crystallised if its cations' strongest Bragg peak is over half a perfect crystal's. Glassy ones have 0.15 to 0.4 of it, and some lie between.", "The hybrid's gaps of these glasses can miss those of real films by about 2 eV either way. Silica's is 9.9 eV against a measured 8.9 (Afanas'ev and Stesmans, 2000), and MgO's barriers on GaN are 2.3 eV for holes and 0.1 for electrons, against a measured 1.2 and 2.8 (Supardan and colleagues, 2019)."], "quench_ps": 14.4, "partly_crystallised": false, "density_g_cm3": 3.718, "optical_permittivity_zz": 2.617, "gap_ev": {"r2scan": 3.46, "hse06": 4.59, "dielectric_dependent_pbe0": 6.709, "dielectric_dependent_pbe0_with_vibrations": 6.386}, "cations": {"Ge": {"anions_around": 4.121, "median_bond_angstrom": 1.755}, "Ta": {"anions_around": 5.25, "median_bond_angstrom": 1.935}}, "largest_force_left_ev_angstrom": 0.029, "structure_from_learned_potential": {"lattice_angstrom": [[12.472, 0.0, 0.0], [0.0, 12.472, 0.0], [0.0, 0.0, 12.472]], "sites_fractional": [["O", 0.8089, 0.4115, 0.4369], ["O", 0.1755, 0.1822, 0.5262], ["O", 0.9315, 0.8174, 0.5516], ["O", 0.2494, 0.0644, 0.1197], ["Ge", 0.2378, 0.9355, 0.1673], ["Ge", 0.688, 0.9683, 0.7147], ["Ge", 0.8334, 0.5549, 0.6585], ["Ge", 0.5217, 0.7945, 0.718], ["O", 0.4852, 0.4207, 0.9841], ["O", 0.0116, 0.8089, 0.7538], ["O", 0.7139, 0.5604, 0.5827], ["Ge", 0.7954, 0.5008, 0.9218], ["O", 0.1992, 0.8879, 0.6163], ["O", 0.1981, 0.4809, 0.22], ["O", 0.9417, 0.5115, 0.5793], ["Ta", 0.004, 0.0291, 0.2368], ["Ge", 0.3807, 0.7928, 0.0244], ["O", 0.8412, 0.6806, 0.7156], ["O", 0.4199, 0.9071, 0.9497], ["Ge", 0.3292, 0.9442, 0.6185], ["O", 0.9768, 0.9798, 0.3844], ["Ge", 0.7338, 0.3088, 0.3703], ["O", 0.3929, 0.9387, 0.4929], ["Ge", 0.0968, 0.2319, 0.4209], ["O", 0.2477, 0.2861, 0.1178], ["O", 0.3742, 0.6715, 0.9557], ["Ge", 0.6558, 0.4379, 0.5556], ["O", 0.1404, 0.4106, 0.5997], ["O", 0.0051, 0.4734, 0.356], ["O", 0.5709, 0.789, 0.8507], ["O", 0.9221, 0.4308, 0.9257], ["O", 0.7295, 0.4171, 0.0263], ["O", 0.3153, 0.0675, 0.6913], ["Ge", 0.5083, 0.1667, 0.3943], ["O", 0.0632, 0.1519, 0.3149], ["O", 0.8125, 0.46, 0.7638], ["O", 0.304, 0.5781, 0.7864], ["O", 0.1236, 0.9973, 0.7986], ["O", 0.8526, 0.2223, 0.7783], ["Ge", 0.411, 0.9602, 0.353], ["Ge", 0.1756, 0.6406, 0.7815], ["Ge", 0.7612, 0.3121, 0.7487], ["O", 0.1024, 0.9237, 0.2076], ["O", 0.6163, 0.8674, 0.6446], ["O", 0.7143, 0.3267, 0.6147], ["O", 0.1467, 0.6378, 0.643], ["O", 0.5891, 0.0621, 0.4368], ["O", 0.4777, 0.7682, 0.1242], ["Ge", 0.1441, 0.4633, 0.3446], ["O", 0.6386, 0.32, 0.8238], ["Ge", 0.9031, 0.6119, 0.1011], ["Ge", 0.7293, 0.4386, 0.1648], ["O", 0.6239, 0.394, 0.424], ["O", 0.8741, 0.9589, 0.1921], ["O", 0.4151, 0.3395, 0.2177], ["O", 0.9861, 0.289, 0.4875], ["O", 0.7765, 0.9611, 0.4885], ["Ge", 0.2009, 0.5346, 0.5678], ["Ge", 0.4265, 0.3691, 0.529], ["O", 0.23, 0.4541, 0.9446], ["Ta", 0.1665, 0.1821, 0.0489], ["Ge", 0.5592, 0.9122, 0.9227], ["O", 0.1908, 0.5619, 0.4324], ["Ge", 0.2125, 0.1047, 0.7837], ["O", 0.8144, 0.912, 0.7389], ["O", 0.084, 0.3057, 0.9935], ["O", 0.9216, 0.7426, 0.1454], ["Ta", 0.0648, 0.4537, 0.962], ["O", 0.1854, 0.3332, 0.3777], ["O", 0.7717, 0.1876, 0.43], ["O", 0.7726, 0.3235, 0.2365], ["Ge", 0.7114, 0.082, 0.5012], ["Ge", 0.421, 0.5566, 0.6942], ["O", 0.3548, 0.5164, 0.0984], ["O", 0.839, 0.6231, 0.9768], ["Ge", 0.1352, 0.8703, 0.7416], ["O", 0.463, 0.4834, 0.8078], ["O", 0.6129, 0.9354, 0.0511], ["O", 0.5023, 0.6659, 0.6676], ["O", 0.1639, 0.2295, 0.7406], ["Ge", 0.942, 0.4212, 0.4703], ["Ge", 0.5171, 0.388, 0.3001], ["O", 0.6646, 0.5418, 0.8771], ["Ge", 0.5762, 0.8583, 0.1662], ["Ge", 0.8913, 0.8083, 0.6849], ["Ge", 0.8313, 0.8248, 0.2151], ["O", 0.304, 0.9021, 0.2865], ["O", 0.6186, 0.0037, 0.8336], ["O", 0.4006, 0.8636, 0.7085], ["O", 0.3426, 0.5292, 0.5798], ["Ge", 0.2039, 0.2846, 0.6201], ["O", 0.0409, 0.1146, 0.1104], ["O", 0.8202, 0.5431, 0.192], ["Ge", 0.3046, 0.405, 0.1667], ["O", 0.5816, 0.2525, 0.3066], ["O", 0.3373, 0.3247, 0.6276], ["O", 0.5298, 0.9157, 0.2871], ["O", 0.6023, 0.4688, 0.2216], ["Ge", 0.5802, 0.4307, 0.883], ["O", 0.4023, 0.1003, 0.3341], ["O", 0.5208, 0.4476, 0.6065], ["O", 0.2037, 0.7729, 0.8187], ["O", 0.6975, 0.7935, 0.1904], ["Ta", 0.3642, 0.5191, 0.9471], ["O", 0.2569, 0.8289, 0.0781], ["O", 0.6916, 0.088, 0.6404], ["Ge", 0.8875, 0.8913, 0.4422], ["O", 0.8483, 0.794, 0.3503], ["O", 0.082, 0.5643, 0.8495], ["O", 0.4806, 0.2398, 0.5087], ["O", 0.2313, 0.1401, 0.9184], ["O", 0.0266, 0.5417, 0.0801], ["O", 0.4216, 0.4294, 0.4015]]}, "structure_after_r2scan": {"lattice_angstrom": [[13.057, -0.045, 0.853], [-0.045, 11.796, -0.32], [0.853, -0.32, 12.64]], "sites_fractional": [["O", 0.8725, 0.4285, 0.4072], ["O", 0.1751, 0.1758, 0.516], ["O", 0.9011, 0.7898, 0.542], ["O", 0.2487, 0.0759, 0.114], ["Ge", 0.2379, 0.955, 0.1843], ["Ge", 0.6908, 0.9907, 0.7192], ["Ge", 0.8115, 0.5632, 0.6889], ["Ge", 0.5185, 0.8193, 0.715], ["O", 0.4059, 0.372, 0.9109], ["O", 1.0, 0.8204, 0.7249], ["O", 0.7244, 0.5743, 0.5929], ["Ge", 0.7758, 0.411, 0.9109], ["O", 0.2049, 0.8742, 0.6216], ["O", 0.2139, 0.5057, 0.2276], ["O", 0.9294, 0.5164, 0.6181], ["Ta", 0.0009, 0.0282, 0.2447], ["Ge", 0.3969, 0.796, 0.0414], ["O", 0.8199, 0.7009, 0.7419], ["O", 0.4319, 0.9269, 0.9813], ["Ge", 0.3277, 0.9345, 0.6177], ["O", 0.9686, 0.9602, 0.3838], ["Ge", 0.7836, 0.3271, 0.3752], ["O", 0.3865, 0.9042, 0.4865], ["Ge", 0.0998, 0.2352, 0.428], ["O", 0.2394, 0.3055, 0.1059], ["O", 0.3706, 0.6865, 0.9552], ["Ge", 0.6699, 0.4473, 0.5566], ["O", 0.1717, 0.4115, 0.5907], ["O", 0.0542, 0.5287, 0.4235], ["O", 0.565, 0.8082, 0.8386], ["O", 0.9266, 0.4036, 0.8839], ["O", 0.7782, 0.3405, 0.0352], ["O", 0.3055, 0.0727, 0.6771], ["Ge", 0.5332, 0.1588, 0.412], ["O", 0.0536, 0.1494, 0.3312], ["O", 0.7541, 0.4683, 0.7775], ["O", 0.3154, 0.582, 0.7849], ["O", 0.1101, 0.0069, 0.7982], ["O", 0.7752, 0.2657, 0.829], ["Ge", 0.3888, 0.9734, 0.3651], ["Ge", 0.1871, 0.6337, 0.7768], ["Ge", 0.7076, 0.2769, 0.7246], ["O", 0.1045, 0.9244, 0.2065], ["O", 0.6128, 0.9048, 0.6453], ["O", 0.7403, 0.3352, 0.5994], ["O", 0.1912, 0.6458, 0.6386], ["O", 0.6202, 0.0559, 0.4389], ["O", 0.497, 0.761, 0.1152], ["Ge", 0.1716, 0.48, 0.3584], ["O", 0.574, 0.2957, 0.7565], ["Ge", 0.8569, 0.5921, 0.0734], ["Ge", 0.735, 0.3982, 0.1601], ["O", 0.671, 0.4074, 0.4223], ["O", 0.8782, 0.9596, 0.2008], ["O", 0.3988, 0.3355, 0.216], ["O", 0.9999, 0.3043, 0.5124], ["O", 0.7847, 0.9685, 0.5141], ["Ge", 0.2454, 0.5329, 0.5609], ["Ge", 0.451, 0.3685, 0.5328], ["O", 0.2081, 0.492, 0.9594], ["Ta", 0.1665, 0.1884, 0.047], ["Ge", 0.5633, 0.9302, 0.9291], ["O", 0.2619, 0.5542, 0.4268], ["Ge", 0.2063, 0.1111, 0.7816], ["O", 0.8111, 0.9375, 0.7328], ["O", 0.086, 0.2991, 0.9832], ["O", 0.8676, 0.7377, 0.1085], ["Ta", 0.0461, 0.4418, 0.935], ["O", 0.1824, 0.3323, 0.3594], ["O", 0.8019, 0.192, 0.4253], ["O", 0.7848, 0.2996, 0.2409], ["Ge", 0.727, 0.0962, 0.501], ["Ge", 0.4443, 0.5657, 0.6966], ["O", 0.375, 0.514, 0.0818], ["O", 0.7916, 0.5602, 0.9658], ["Ge", 0.1208, 0.8692, 0.7409], ["O", 0.4925, 0.5299, 0.815], ["O", 0.6253, 0.9381, 0.044], ["O", 0.5076, 0.6866, 0.6508], ["O", 0.1668, 0.2404, 0.7378], ["Ge", 0.9624, 0.4436, 0.4963], ["Ge", 0.5092, 0.3548, 0.2778], ["O", 0.6278, 0.4166, 0.945], ["Ge", 0.5733, 0.8707, 0.1621], ["Ge", 0.8814, 0.8159, 0.6803], ["Ge", 0.8129, 0.8277, 0.2135], ["O", 0.2724, 0.9662, 0.3142], ["O", 0.6209, 0.0331, 0.8435], ["O", 0.3969, 0.8779, 0.7127], ["O", 0.3736, 0.5119, 0.5889], ["Ge", 0.2186, 0.2751, 0.6089], ["O", 0.0463, 0.1211, 0.1224], ["O", 0.7956, 0.5287, 0.187], ["Ge", 0.3098, 0.4138, 0.1611], ["O", 0.567, 0.2229, 0.2915], ["O", 0.3513, 0.2903, 0.6007], ["O", 0.4937, 0.9473, 0.2649], ["O", 0.6033, 0.4293, 0.2012], ["Ge", 0.5364, 0.3942, 0.8628], ["O", 0.4068, 0.1132, 0.4113], ["O", 0.5368, 0.4552, 0.6102], ["O", 0.168, 0.7739, 0.8265], ["O", 0.6788, 0.833, 0.2207], ["Ta", 0.3442, 0.5239, 0.94], ["O", 0.2846, 0.8267, 0.1261], ["O", 0.7055, 0.1248, 0.6499], ["Ge", 0.8732, 0.8732, 0.44], ["O", 0.8271, 0.7848, 0.342], ["O", 0.0927, 0.5373, 0.8166], ["O", 0.5407, 0.2537, 0.5205], ["O", 0.2339, 0.1356, 0.9109], ["O", 0.9865, 0.5392, 0.0468], ["O", 0.4525, 0.4126, 0.4032]]}, "run_times": ["r²SCAN and HSE06 on the channel's crystal in our DFT code (4 atoms): 11 s on 16 vCPUs (Intel Xeon).", "melt, quench and vibrations of the glass with PET-MAD, 6 runs (113 atoms): 2,566 to 3,112 s each on 4 vCPUs (AMD EPYC).", "r²SCAN relaxation of the glass in our DFT code, 6 runs (113 atoms): 136 to 574 s each on 16 vCPUs (AMD EPYC, Intel Xeon).", "levels of the glass in our DFT code, once with HSE06 and twice with dielectric-dependent PBE0, 6 runs (113 atoms): 417 to 1,131 s each on 16 vCPUs (AMD EPYC, Intel Xeon).", "melt and quench of the insulator on the channel with PET-MAD, 10 runs (296 atoms): 985 to 4,367 s each on 16 vCPUs (AMD EPYC, Intel Xeon).", "r²SCAN relaxation of the stack in our DFT code, 10 runs (386 atoms): 603 to 1,067 s each on 16 vCPUs (Intel Xeon)."]}